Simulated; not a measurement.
{"formula": "Ge3N4", "space_group": "P6_3/m", "property": "relaxed structure and ground state", "method": {"name": "PBE0", "program": "dft", "in_general": "The crystal is relaxed with density functional theory in a plane-wave PAW code, using PBE0, a hybrid functional with a quarter of exact exchange, with spin. DFT starts from a learned potential's guess (PET-MAD or PET-OMat) where that lies near the starting structure, and from the starting structure too where the guess goes far. A few collinear magnetic orders are tried wherever a moment survives, and the relaxation keeps the starting symmetry unless such an order lowers it. All this is at 0 K, for perfectly ordered crystals, without zero-point energy, spin–orbit coupling, a Hubbard U or long-range dispersion forces. Here r²SCAN relaxes each crystal first and searches its magnetic orders. PBE0 then relaxes it again on a coarser k-mesh, and its energy is corrected to the usual mesh by the change that r²SCAN shows between the two. In HSE06, where we tested it, that leaves an error of about 2 meV per atom in an insulator, and up to 20 in a metal. Where both functionals give a crystal no moments and a gap of over 0.15 eV, and r²SCAN shows that the coarser mesh displaces its structure, that is corrected in the same way.", "caveats": ["PBE0 is meant for wide gaps. In our tests, those that it put under 5 eV were 0.5 eV too wide on average, though ZnO's and AgCl's were a little too narrow."]}, "structure": {"cell": {"a": 8.034, "c": 3.078}, "sites": [["Ge", "6h", 0.1716, 0.4063, 0.25], ["N", "2c", "1/3", "2/3", 0.25], ["N", "6h", 0.3305, 0.3023, 0.25]], "relaxed_in": "PBE0", "starting_structure": "a calculated one from the Materials Project", "before_relaxation": {"space_group": "P6_3/m", "cell": {"a": 8.051, "c": 3.084}, "sites": [["Ge", "6h", 0.1709, 0.4063, 0.25], ["N", "2c", "1/3", "2/3", 0.25], ["N", "6h", 0.3304, 0.3031, 0.25]]}}, "values": {"volume_Å3_per_atom": 12.29, "density_g_per_cm3": 5.29, "formation_energy_eV_per_atom": -0.097, "band_gap_eV": 4.48, "least_direct_gap_eV": 4.48, "magnetic_order": "none"}, "notes_on_the_results": {"notes": ["Relaxed Ge₃N₄: space group P6_3/m, 14 atoms in the primitive cell, 12.29 Å³ per atom, 5.29 g/cm³", "Neighbours: Ge has 4 N (3 at 1.83 and 1 at 1.84 Å) [GeN₄ tetrahedron, angles 105 to 114°]. N1 has 3 Ge at 1.83 Å. N2 has 3 Ge (2 at 1.83 and 1 at 1.84 Å). The shortest Ge–Ge distance is 3.08 Å.", "Formation energy: −0.097 eV per atom, from Ge (space group Fd-3m) and N₂ molecules.", "Magnetism: no moments.", "r²SCAN had relaxed the crystal to 12.33 Å³ per atom.", "Band gap (PBE0): 4.48 eV, direct, at Γ. On this structure r²SCAN's gap is 2.71 eV, and direct. PBE0 is meant for wide gaps. In our tests, those that it put under 5 eV were 0.5 eV too wide on average, though ZnO's and AgCl's were a little too narrow."]}, "run_times": {"this_calculation": ["r²SCAN single point, 4 runs (14 atoms): from 4 s (54 k-points) to 11 s (300 k-points) on 4 vCPUs (AMD EPYC), summing to 30 s.", "r²SCAN relaxation (14 atoms, 72 k-points, 4 steps): 9 s on 4 vCPUs (AMD EPYC).", "PBE0 relaxation (14 atoms, 54 k-points, 4 steps): 56 s on 16 vCPUs (Intel Xeon).", "r²SCAN single point with band energies, 2 runs (14 atoms, 72 k-points): 5 s (bands at 3 k-points) and 8 s (bands at 67 k-points) on 4 vCPUs (AMD EPYC).", "PBE0 single point (14 atoms, 72 k-points): 23 s on 16 vCPUs (Intel Xeon).", "Together these used 25 vCPU-minutes."]}}